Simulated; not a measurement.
{"formula": "LiSeH·H2O", "space_group": "C2/m", "property": "band gap", "method": {"name": "HSE06, without phonons or spin–orbit coupling, but for the values that name the coupling", "program": "dft", "known_error": "In our tests on crystals other than halides to which it gave 4 to 6 eV, HSE06 missed 14 measured band gaps by 0.4 eV on average, nearly always too narrow, and 28 edges of absorption by as much, either way."}, "structure": {"cell": {"a": 9.033, "b": 9.227, "c": 3.718, "beta": 103.25}, "sites": [["Li", "4g", 0, 0.1687, 0], ["O", "4h", 0, 0.263, 0.5], ["H", "4i", 0.2906, 0, 0.8236], ["H", "8j", 0.0877, 0.3297, 0.5735], ["Se", "4i", 0.2357, 0, 0.1668]], "relaxed_in": "r²SCAN+rVV10", "starting_structure": "a calculated one, made by putting other elements into a structure from the Materials Project or the Crystallography Open Database and relaxing it with the learned potential PET-OMat"}, "values": {"band_gap_eV": 4.59, "gap_type": "direct", "valence_top_at": "Γ", "conduction_bottom_at": "Γ", "least_direct_gap_eV": 4.59, "band_gap_with_spin_orbit_eV": 4.56}, "ground_state": {"method": "r²SCAN+rVV10", "program": "dft", "energy_above_hull_meV_per_atom": 0, "band_gap_eV": 3.94, "magnetic_order": "none"}, "notes_on_the_results": {"notes": ["The gap with spin–orbit coupling is HSE06's, less the 0.03 eV that the coupling takes from the gap in r²SCAN on this structure."]}, "run_times": {"this_property": ["HSE06 single point with band energies (12 atoms, 36 k-points, bands at 4 k-points): 20 s on 16 vCPUs (Intel Xeon).", "r²SCAN single point, 2 runs (12 atoms): 8 s (75 k-points) and 19 s (256 k-points) on 4 vCPUs (Intel Xeon).", "r²SCAN single point with band energies (12 atoms, 75 k-points, bands at 123 k-points): 10 s on 16 vCPUs (Intel Xeon).", "r²SCAN single point with band energies (12 atoms, 75 k-points, bands at 5 k-points): 7 s on 4 vCPUs (Intel Xeon).", "r²SCAN+SOC single point with band energies (12 atoms, 75 k-points, with a search for the band edges over many further k-points): 9 s on 16 vCPUs (Intel Xeon).", "Together these used 13 vCPU-minutes.", "Of these, the runs added for a study of the band edges with spin–orbit coupling (methods run: r²SCAN, r²SCAN+SOC) used 7.3 vCPU-minutes.", "A calculation may also rest on runs that weren't added for it."]}}